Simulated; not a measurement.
{"formula": "FeRh2", "space_group": "I4_1/amd", "property": "magnetocrystalline anisotropy and orbital moments", "method": {"name": "r²SCAN with spin–orbit coupling, in the projected form, by second variation, summed by tetrahedra, without the spins' canting", "program": "dft", "known_error": "On 20 ferromagnetic metals in our tests, given their measured structures and orders, it had the measured easy direction for 16 and the anisotropy constant within a factor of two for 10, but another order can reverse its sign. r²SCAN has no unique form for spins that can tilt. On 60 random magnets with small cells, in the DFT code but with smearing, older PAW data and coarser k-meshes, the spin–orbit part in its multicollinear form, which we trust less, differed from the projected form's by a median of 21%, and had the other sign for 6."}, "notes": ["The anisotropy is for 0 K, and includes the dipolar energy. We haven't tested the orbital moments against measurements.", "An element's sites are numbered as they come in the structure.", "The remaining notes are on the crystal's structure and ground state.", "r²SCAN puts the magnetic metals Cr, Fe and Co too low in energy beside many of their compounds, so one that has been made can seem unstable, most of all where that element is among its competing phases.", "r²SCAN can give a metal moments that are too large, or that the real one lacks, and can choose the wrong order."], "values": {"anisotropy_constant_MJ_per_m3": -2.43, "anisotropy_energy_meV_per_magnetic_atom": -0.61, "easy_plane_at_right_angles_to": "c", "direction_is_clear_of_the_k_point_error": true, "orbital_moments_μB": {"spins along c": {"Fe": 0.062, "Rh1": 0.0, "Rh2": 0.021}, "spins along a": {"Fe": 0.063, "Rh1": 0.006, "Rh2": 0.019}}}, "structure": {"origin_choice": 2, "cell": {"a": 3.735, "c": 23.037}, "sites": [["Fe", "8e", 0, 0.25, 0.2936], ["Rh", "8e", 0, 0.25, 0.1254], ["Rh", "8e", 0, 0.25, 0.7917]], "relaxed_in": "r²SCAN", "starting_structure": "a calculated one from the Alexandria database"}, "ground_state": {"method": "r²SCAN", "program": "dft", "energy_above_hull_meV_per_atom": 62, "magnetic_order": "antiferromagnetic"}, "notes_on_the_results": {"notes": ["In the calculated order, spins are parallel out to 2.74 Å, and opposed in 1/5 of the Fe–Fe pairs at 3.74 Å and in none at 4.63 Å. The real crystal's pattern can be another.", "Spin–orbit coupling is added to the collinear state by second variation. In r²SCAN the spin moments within atomic spheres are Fe ±3.31, Rh1 ±0.05, Rh2 ±0.42 μB. The magnetic atoms are taken to be those of Fe.", "The spins lie in the plane at right angles to c. Along c they cost 0.61 meV per magnetic atom more, so K = −2.43 MJ/m³, to within about 0.16 from the k-points and how they are summed.", "In meV per magnetic atom, the energy along a less that along c is made of −0.41 from spin–orbit coupling in second variation with smearing, −0.08 from removing the smearing and −0.12 from the dipolar fields between the atoms (without a sample's shape). Half the change in each element's spin–orbit energy is Fe −0.01, Rh −0.37. That splits what two elements cause together equally between them, and would add up to the first part if second order were exact.", "Orbital moments are means over a site's atoms, projected on orthogonalised (Löwdin) atomic orbitals, in second variation, and positive where parallel to the atom's spin.", "The dipolar part is summed over the spin density of the run without spin–orbit coupling. It leaves out each atom's field on itself, taking an atom to be all the points that lie nearest to it.", "In its projected form, r²SCAN sees the spin density only along the direction that is being tested, so a tilt of the spins away from that direction has no exchange field. Symmetry lets the spins cant when they lie along some of these directions. The projected form leaves out the energy of that canting, which can exceed the whole anisotropy, and reverse its sign.", "The finest k-mesh has 7,776 points. The directions' energies are summed on it by tetrahedra, which have no smearing but converge more slowly with the k-mesh. The density, the spin and orbital moments and the elements' shares have a Gaussian smearing of 0.1 eV. The PAW data and the cutoff, of 561 eV, are the defaults of the DFT code."]}, "run_times": {"this_property": ["r²SCAN single point (12 atoms, 288 k-points, spin-polarised): 45 s on 8 vCPUs (Intel Xeon).", "NumPy and SciPy, dipolar sum over the spin density: 8 s on 8 vCPUs (Intel Xeon).", "r²SCAN single point with force-theorem magnetic anisotropy, continued from the converged state, 2 runs (12 atoms, 288 k-points, spin-polarised): 8.4 min (2,304-point k-mesh for the non-self-consistent bands) and 20 min (7,776-point k-mesh for the non-self-consistent bands) on 8 vCPUs (Intel Xeon).", "Together these used 4.0 vCPU-hours."]}}